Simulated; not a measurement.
{"material": "amorphous SiO₂/largely crystalline HfO₂ with an oxide layer of 50% B and 50% Pa, at 3.6×10¹⁴ cations/cm²", "family": "thinner and thicker dipole layers between amorphous silica and largely crystalline hafnia", "design": {"dopant": "Pa", "codopant": "B", "share": 50, "cations": 4}, "added_cations_1e14_per_cm2": {"B": 1.81, "Pa": 1.81}, "method": "Learned potentials made this structure. NEP89 quenched the two films, and PET-MAD relaxed them, and then, with every mass set to 25 u, melted the middle of the stack at 5000 K, held it at 3200 K for 4.5 ps, cooled it to 1400 K in 9 ps and then to 100 K, and relaxed it. r²SCAN at 500 eV (PAW, Γ point, dipole correction) then relaxed it for up to 12 steps, towards 0.12 eV/Å. Atoms tagged 0 stayed where the potentials put them, and those tagged 2 moved as one body. The undoped stacks' and crystalline oxides' values were calculated beforehand in the DFT code, with the same PAW files. A threshold shift is the vacuum step of a blank, which is the same stack with a layer of HfO₂, less this stack's. The blank's layer has as many cations as this one. What HSE06 adds to the blank is taken from a blank with eight. No cell was tested for whether bonds still join the silica to the hafnia.", "check_against_measurements": "At this dose the method failed its check. With La, Al and Y, mean shifts from the blank were 0.165 V off, where predicting no shift gives 0.166, though the three came out in the measured order. From the stack with no layer, which wasn't the check's zero, they were 0.05 V off. The measured values were interpolated or scaled from other doses, and the other elements and quantities are unchecked at this one. No measured shift was compared for B. No measured shift was compared for Pa.", "limits": "There is no silicon channel, gate metal or fixed charge, and the layer was put at the interface by hand. The potentials have no explicit long-range electrostatics. PET-MAD's energies favour large dipoles more than r²SCAN's do, so it probably exaggerates differences between layers. The slab's free faces can set its gap. The melt's height is fixed by an assumed volume for each oxide, which the added thickness mostly repeats.", "note": "This is one small glass. Its step scatters from glass to glass by 0.6 to 1.2 V, depending on the layer, so only the mean of many is a prediction. A state's shares are as the DFT code divides it among the atoms, and another division would give other shares.", "zero_of_the_shifts": "The blank only adds HfO₂ to HfO₂, which should shift nothing, yet its vacuum step lies 0.21 ± 0.05 V from that of the stack with no layer, for an unknown cause. So the zero of these shifts is unsure by about that much, and those from the blank were mostly more negative than the measured ones.", "threshold_shift_of_all_cells_V": {"mean": -0.231, "standard_error": 0.065, "cells": 126, "mean_from_the_stack_with_no_layer": -0.014}, "r2SCAN": {"vacuum_step_hafnia_less_silica_eV": -1.232, "slab_gap_eV": 3.122, "highest_filled_state_shares": {"O": 0.95, "Si": 0.0, "Hf": 0.05, "Pa": 0.0, "B": 0.0}, "lowest_empty_state_shares": {"O": 0.09, "Si": 0.0, "Hf": 0.0, "Pa": 0.9, "B": 0.0}, "threshold_shift_V": -0.19, "largest_force_left_eV_per_angstrom": 0.051, "dopants": {"B": {"effective_coordination_number": 2.98, "oxygen_bond_angstrom": 1.366, "share_of_its_oxygens_on_Si": 0.17, "share_of_its_oxygens_on_Hf": 0.67}, "Pa": {"effective_coordination_number": 4.92, "oxygen_bond_angstrom": 2.143, "share_of_its_oxygens_on_Si": 0.78, "share_of_its_oxygens_on_Hf": 0.11}}, "Si_O_Si_bridges": 41, "oxygens_on_one_Si": 14, "O_O_bonds": 0}, "HSE06_on_that_structure": {"vacuum_step_hafnia_less_silica_eV": -1.323, "slab_gap_eV": 4.583}, "structure_from_the_learned_potentials": {"cell_angstrom": [10.5, 10.5, 28.0], "elements": "O Si Si Si O O O Si O O O O O O O Si O O Si Si O O Si O O Si O O Si O Si O Si O Si O O O Si O O O O O Si Si O O O Si O O O O Si O O Si O O O O O Si O Si O Si Si Si O O O O Hf O O O Hf Hf O Hf O Hf Hf O O Hf O O O O Hf O O O O Hf Hf O O O Hf O O Hf O O O O Hf O Hf Hf O O Hf Hf Hf O O O O O O O O O Hf O O Hf Hf Hf Hf O O O O Hf O O O O Pa O O O O B O O O O Pa B", "tags": "000101011001010100111011011100010111100000010000100101010111101011000101121212111112222212121112122222221121222112121211212212111121221211222111111111111111", "positions_angstrom": [[7.743, 0.365, 5.625], [9.655, 6.299, 8.243], [7.18, 1.645, 6.5], [9.063, 8.675, 13.198], [1.966, 5.513, 5.827], [2.75, 3.939, 9.797], [10.245, 7.582, 7.458], [2.068, 8.892, 10.281], [1.084, 10.035, 10.883], [6.762, 8.245, 5.43], [7.498, 1.3, 8.078], [10.093, 1.681, 10.833], [8.402, 5.485, 7.593], [6.104, 10.145, 12.711], [0.429, 5.288, 8.165], [9.05, 2.196, 11.97], [3.124, 0.401, 6.851], [3.268, 7.054, 7.589], [0.376, 8.965, 15.57], [2.852, 3.149, 11.223], [6.074, 7.405, 11.593], [9.973, 4.476, 5.873], [4.5, 7.27, 11.17], [2.386, 2.348, 15.717], [5.882, 6.712, 7.418], [10.332, 6.867, 10.969], [8.709, 9.97, 12.321], [7.156, 10.023, 10.176], [1.796, 0.036, 7.721], [5.55, 1.588, 6.3], [4.544, 6.226, 8.176], [1.129, 7.592, 10.393], [3.195, 3.532, 8.268], [9.265, 6.617, 9.766], [1.904, 6.314, 15.662], [8.95, 3.801, 11.859], [9.29, 7.519, 12.065], [1.057, 1.199, 8.616], [6.973, 10.341, 8.627], [4.412, 6.795, 5.291], [4.245, 4.676, 7.793], [9.366, 8.758, 5.439], [4.045, 2.17, 8.376], [3.821, 6.522, 12.472], [7.913, 9.271, 6.019], [8.308, 4.665, 6.196], [7.144, 5.593, 5.392], [2.264, 9.379, 8.766], [1.24, 7.108, 19.025], [2.872, 6.86, 6.011], [5.365, 10.351, 8.269], [4.545, 6.452, 9.768], [7.734, 9.245, 7.668], [3.531, 8.581, 10.92], [6.051, 6.814, 5.806], [2.286, 1.682, 10.908], [7.751, 3.126, 6.17], [7.29, 0.009, 11.718], [0.984, 10.468, 15.743], [9.695, 2.031, 13.517], [3.382, 6.087, 15.081], [1.903, 3.441, 7.256], [4.366, 2.924, 11.719], [0.908, 4.65, 6.733], [1.955, 3.69, 12.462], [4.411, 6.71, 13.998], [0.64, 10.018, 6.75], [0.274, 8.526, 6.259], [4.538, 0.976, 7.418], [0.964, 1.046, 10.28], [1.712, 7.989, 5.621], [7.574, 1.607, 11.703], [8.028, 3.124, 15.681], [2.212, 5.829, 20.888], [9.735, 2.206, 18.615], [10.185, 2.334, 20.681], [4.247, 6.856, 18.035], [2.213, 9.33, 20.891], [5.026, 2.534, 18.587], [7.439, 4.383, 17.264], [4.843, 0.618, 15.148], [10.123, 5.853, 18.535], [3.525, 3.942, 18.544], [3.678, 9.328, 22.288], [6.343, 0.586, 21.186], [7.458, 2.337, 20.889], [4.93, 5.835, 20.704], [6.343, 7.584, 21.187], [10.436, 8.853, 13.999], [4.973, 0.582, 22.661], [6.348, 4.01, 19.025], [7.789, 4.086, 22.705], [9.318, 1.536, 15.635], [5.994, 3.194, 13.406], [4.629, 8.268, 14.374], [7.455, 9.335, 20.891], [5.753, 3.076, 16.739], [3.678, 2.328, 22.288], [8.935, 2.334, 22.269], [10.227, 7.584, 22.636], [7.787, 0.587, 22.704], [10.184, 5.833, 20.681], [3.677, 5.829, 22.286], [4.93, 9.334, 20.705], [8.907, 5.882, 16.813], [3.017, 0.489, 16.075], [2.53, 7.578, 22.705], [5.949, 0.684, 18.975], [2.53, 4.079, 22.704], [4.974, 7.58, 22.662], [1.098, 0.579, 21.169], [8.93, 7.41, 18.875], [2.778, 5.805, 18.81], [1.098, 4.079, 21.166], [6.464, 9.066, 16.75], [2.53, 0.578, 22.709], [1.957, 2.909, 17.568], [8.935, 5.833, 22.269], [6.23, 2.171, 15.022], [1.533, 7.876, 15.911], [10.229, 4.08, 22.637], [7.777, 8.228, 14.099], [10.226, 0.584, 22.637], [4.974, 4.082, 22.662], [5.84, 5.947, 14.111], [4.931, 2.336, 20.705], [1.029, 4.262, 19.089], [6.395, 6.164, 17.16], [5.221, 9.441, 18.356], [6.132, 4.485, 11.445], [2.213, 2.328, 20.89], [8.067, 7.725, 17.202], [1.098, 7.58, 21.166], [8.934, 9.333, 22.269], [6.156, 9.482, 14.612], [7.457, 5.834, 20.889], [1.047, 1.428, 18.694], [6.231, 7.664, 18.943], [7.788, 7.583, 22.703], [6.343, 4.085, 21.187], [10.183, 9.334, 20.681], [0.828, 5.717, 14.656], [3.494, 1.489, 17.777], [8.899, 4.082, 18.626], [7.318, 5.86, 12.552], [10.482, 2.823, 16.76], [8.746, 5.37, 13.898], [3.649, 9.509, 17.296], [8.72, 1.02, 17.484], [5.587, 6.773, 18.07], [9.532, 8.791, 16.425], [7.548, 0.647, 14.941], [0.371, 5.566, 11.674], [1.739, 5.441, 17.042], [0.112, 4.31, 13.323], [5.498, 3.514, 12.16]]}, "structure_after_r2SCAN": {"cell_angstrom": [10.5, 10.5, 28.0], "elements": "O Si Si Si O O O Si O O O O O O O Si O O Si Si O O Si O O Si O O Si O Si O Si O Si O O O Si O O O O O Si Si O O O Si O O O O Si O O Si O O O O O Si O Si O Si Si Si O O O O Hf O O O Hf Hf O Hf O Hf Hf O O Hf O O O O Hf O O O O Hf Hf O O O Hf O O Hf O O O O Hf O Hf Hf O O Hf Hf Hf O O O O O O O O O Hf O O Hf Hf Hf Hf O O O O Hf O O O O Pa O O O O B O O O O Pa B", "tags": "000101011001010100111011011100010111100000010000100101010111101011000101121212111112222212121112122222221121222112121211212212111121221211222111111111111111", "positions_angstrom": [[7.743, 0.365, 5.625], [9.655, 6.299, 8.243], [7.18, 1.645, 6.5], [9.167, 8.837, 13.129], [1.966, 5.513, 5.827], [2.756, 3.974, 9.786], [10.245, 7.582, 7.458], [2.12, 8.959, 10.3], [1.149, 10.116, 10.908], [6.762, 8.245, 5.43], [7.498, 1.3, 8.078], [10.228, 1.868, 10.789], [8.402, 5.485, 7.593], [6.218, 10.361, 12.638], [0.429, 5.288, 8.165], [9.159, 2.377, 11.891], [3.124, 0.401, 6.851], [3.268, 7.054, 7.589], [0.586, 9.282, 15.348], [2.881, 3.212, 11.221], [6.177, 7.464, 11.52], [9.973, 4.476, 5.873], [4.588, 7.36, 11.129], [2.585, 2.708, 15.559], [5.882, 6.712, 7.418], [10.36, 6.96, 10.956], [8.83, 10.13, 12.239], [7.228, 10.066, 10.163], [1.796, 0.036, 7.721], [5.55, 1.588, 6.3], [4.544, 6.226, 8.176], [1.168, 7.669, 10.414], [3.195, 3.532, 8.268], [9.293, 6.637, 9.771], [2.093, 6.633, 15.499], [8.979, 3.985, 11.824], [9.302, 7.645, 12.012], [1.057, 1.199, 8.616], [6.973, 10.341, 8.627], [4.412, 6.795, 5.291], [4.245, 4.676, 7.793], [9.366, 8.758, 5.439], [4.045, 2.17, 8.376], [3.945, 6.652, 12.468], [7.913, 9.271, 6.019], [8.308, 4.665, 6.196], [7.144, 5.593, 5.392], [2.264, 9.379, 8.766], [1.455, 7.481, 18.853], [2.872, 6.86, 6.011], [5.365, 10.351, 8.269], [4.543, 6.503, 9.756], [7.734, 9.245, 7.668], [3.598, 8.665, 10.906], [6.051, 6.814, 5.806], [2.41, 1.713, 10.885], [7.751, 3.126, 6.17], [7.412, 0.168, 11.648], [1.15, 10.81, 15.468], [9.819, 2.233, 13.422], [3.606, 6.322, 15.066], [1.903, 3.441, 7.256], [4.391, 3.079, 11.779], [0.908, 4.65, 6.733], [1.933, 3.742, 12.424], [4.621, 6.903, 13.946], [0.64, 10.018, 6.75], [0.274, 8.526, 6.259], [4.538, 0.976, 7.418], [1.051, 1.115, 10.276], [1.712, 7.989, 5.621], [7.704, 1.762, 11.569], [8.261, 3.367, 15.56], [2.418, 6.205, 20.7], [9.928, 2.564, 18.464], [10.391, 2.71, 20.494], [4.462, 7.27, 17.903], [2.419, 9.706, 20.703], [5.225, 2.899, 18.397], [7.646, 4.729, 17.069], [5.05, 0.965, 14.991], [10.339, 6.217, 18.337], [3.724, 4.318, 18.35], [3.885, 9.704, 22.101], [6.549, 0.961, 20.999], [7.664, 2.712, 20.702], [5.137, 6.21, 20.517], [6.549, 7.959, 20.999], [10.61, 9.018, 13.811], [5.18, 0.958, 22.474], [6.574, 4.351, 18.828], [7.995, 4.461, 22.518], [9.52, 1.663, 15.573], [6.231, 3.503, 13.224], [4.844, 8.462, 14.289], [7.662, 9.711, 20.704], [5.953, 3.418, 16.549], [3.885, 2.704, 22.101], [9.142, 2.71, 22.082], [10.434, 7.96, 22.448], [7.993, 0.962, 22.516], [10.39, 6.209, 20.494], [3.884, 6.204, 22.099], [5.136, 9.71, 20.518], [9.119, 6.247, 16.603], [3.218, 0.857, 15.873], [2.737, 7.954, 22.517], [6.12, 1.041, 18.785], [2.737, 4.455, 22.517], [5.18, 7.956, 22.474], [1.305, 0.955, 20.982], [9.168, 7.789, 18.641], [2.989, 6.178, 18.63], [1.305, 4.454, 20.979], [6.64, 9.405, 16.632], [2.736, 0.954, 22.522], [2.155, 3.23, 17.429], [9.142, 6.208, 22.081], [6.478, 2.479, 14.878], [1.754, 8.211, 15.692], [10.435, 4.456, 22.45], [7.94, 8.512, 14.141], [10.432, 0.959, 22.449], [5.18, 4.458, 22.475], [6.04, 6.113, 13.993], [5.138, 2.711, 20.518], [1.224, 4.6, 18.908], [6.593, 6.511, 17.019], [5.383, 9.786, 18.216], [6.135, 4.621, 11.206], [2.419, 2.703, 20.703], [8.284, 8.081, 16.985], [1.304, 7.956, 20.979], [9.14, 9.709, 22.082], [6.299, 9.753, 14.546], [7.664, 6.21, 20.702], [1.241, 1.756, 18.557], [6.461, 8.026, 18.794], [7.995, 7.959, 22.516], [6.549, 4.46, 21.0], [10.39, 9.709, 20.494], [1.072, 6.004, 14.448], [3.687, 1.856, 17.601], [9.116, 4.451, 18.413], [7.405, 5.84, 12.388], [10.674, 3.068, 16.588], [8.859, 5.59, 13.785], [3.832, 9.903, 17.118], [8.912, 1.301, 17.421], [5.808, 7.144, 17.93], [9.752, 9.214, 16.239], [7.733, 0.91, 14.836], [0.388, 5.665, 11.686], [1.85, 5.833, 16.904], [0.188, 4.486, 13.355], [5.561, 3.697, 12.026]]}, "run_times": ["melt and quench of 2 cells with the learned potential PET-MAD, 64 runs (156 atoms): 2,902 to 4,770 s each on 4 vCPUs (AMD EPYC).", "r²SCAN relaxation, 127 runs (156 atoms): 248 to 3,036 s each on 16 vCPUs (AMD EPYC, Intel Xeon).", "HSE06 single point, 4 runs (156 atoms): 382 to 562 s each on 16 vCPUs (AMD EPYC)."]}